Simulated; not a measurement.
{"formula": "Y3Mg3RhPtCu", "space_group": "P-6", "property": "plasma frequency and Fermi velocity", "method": {"name": "r²SCAN", "program": "The DFT code and BoltzTraP2 26.3.1", "known_error": "In our tests on 28 metals, its plasma frequencies missed the measured ones by 13% in the median and were mostly too high, most of all in the magnets Fe and FeSn, at 1.7 and 2.6 times the measured."}, "notes": ["BoltzTraP2 interpolated the bands from 2520 irreducible k-points. The sums over the Fermi surface are at 300 K, without spin–orbit coupling. The plasma frequency is Drude's, unscreened. All electrons are taken to have one mean free path λ, which isn't calculated. Correlations that make electrons heavier are left out."], "structure": {"cell": {"a": 7.417, "c": 3.955}, "sites": [["Y", "3j", 0.0799, 0.3278, 0], ["Mg", "3k", 0.4234, 0.3344, 0.5], ["Rh", "1b", 0, 0, 0.5], ["Pt", "1d", "1/3", "2/3", 0.5], ["Cu", "1e", "2/3", "1/3", 0]], "relaxed_in": "r²SCAN", "starting_structure": "a calculated one from the Open Quantum Materials Database"}, "values": {"plasma_frequency_eV": 3.24, "rms_fermi_velocity_1e5_m_per_s": 3.2, "resistivity_times_mean_free_path_1e-16_ohm_m2": 18.5, "lowest_plasma_frequency_eV": 2.56, "highest_plasma_frequency_eV": 4.29, "resistivity_times_mean_free_path_along_best_axis_1e-16_ohm_m2": 10.2, "resistivity_times_mean_free_path_along_worst_axis_1e-16_ohm_m2": 31.6}, "ground_state": {"method": "r²SCAN", "program": "dft", "energy_above_hull_meV_per_atom": 1, "magnetic_order": "none"}, "notes_on_the_results": {"notes": ["The plasma frequency is 2.56 eV in the ab plane and 4.29 along c, with a root mean square of 3.24. On their own k-mesh, these sums have 0.82 states per eV and atom at the Fermi level.", "The resistivity times λ is 31.6 × 10⁻¹⁶ Ω m² in the ab plane and 10.2 along c, with a harmonic mean of 18.5."]}, "run_times": {"this_property": ["r²SCAN single point with band energies (9 atoms, 270 k-points, bands at 63 k-points): 24 s on 4 vCPUs (AMD EPYC).", "r²SCAN single point with band energies, 9 runs (9 atoms, 270 k-points): from 11 s (bands at 126 k-points) to 45 s (bands at 1,260 k-points) on 16 vCPUs (AMD EPYC), summing to 4.0 min.", "BoltzTraP2, band interpolation and Boltzmann transport, 5 runs (9 atoms, 6 bands): from 5 s (126 irreducible k-points) to 45 s (2,520 irreducible k-points) on 4 vCPUs (AMD EPYC), summing to 72 s.", "Together these used 70 vCPU-minutes."]}}